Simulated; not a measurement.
{"material": "amorphous Zr₆₂N₃₈", "nominal_atomic_percent": {"N": 38.0, "Zr": 62.0}, "how_its_cells_were_made": "The learned potential PET-MAD-S 1.6 cooled 6 melts of about 100 atoms (starting temperature 3600 to 3900 K) at 240 to 770 K/ps, with its pressure corrected to DFT's, to 45% of their starting temperature, and then to 300 K in a few ps. VASP, in r²SCAN at one k-point, without spin, then relaxed each glass's atoms and volume at 0 K. Springs keep nitrogen atoms from pairing while a cell is hot, so a real melt might lose that nitrogen as gas. So fast a quench leaves more disorder than a real glass has, and the composition may really crystallise or unmix.", "cells": 4, "density": {"method": "The volume that VASP's r²SCAN gave after the learned potential's quench.", "known_error": "Against 31 measured amorphous metals it was 3% high on average, and its root-mean-square error in a change was 9%.", "g_per_cm3": 6.46}, "resistivity": {"method": "Calculated by the Kubo–Greenwood formula, in r²SCAN without spin, by our plane-wave PAW DFT code, at 500 eV on a shifted 3×3×3 mesh. The formula's delta function is broadened to a half-width of 0.1 eV at 1/e of its height. The cells' conductivities are averaged over the axes and then over the cells. The structure is VASP's relaxed one, with no thermal motion, so the temperature enters only by the Fermi function. Spin–orbit coupling, localisation beyond the cell, and a real sample's impurities, voids and surfaces are left out.", "known_error": "It narrowly missed our bar on 93 measured amorphous metals with under 40% of Mn, Fe and Co. It was about 10% low on average, and the root-mean-square error of the logarithm was 26% (32% among films), against 53% for one constant. By a split made afterwards, the 71 that are based on transition metals give 21% against 28%, with 83% of clearly different pairs in the right order, where our bar is 85%. All ten that measure over 300 µΩ cm came out at 0.4 to 0.7 of that. Only one of the 93 held nitrogen, and none was a boride or phosphide of an early transition metal.", "numerical_tests": "In tests on other cells, a 4×4×4 mesh moved seven resistivities by −2 to +7%. In PBEsol, 200 atoms moved three glasses' by about 1%, and raised a better conductor's by 19%. Our own sum on VASP's matrix elements agreed within 3% in three cells, in r²SCAN and PBEsol.", "cautions": ["Some of these results are doubtful; see the notes after them."], "at_300_k_microohm_cm": 275.0, "its_standard_error_over_the_cells": 10.0, "by_cell_microohm_cm": {"1": 303.0, "2": 253.0, "3": 293.0, "4": 258.0}, "at_other_broadenings_microohm_cm": {"0.05 eV": 290.0, "0.2 eV": 260.0, "0.4 eV": 247.0}, "notes_on_the_results": {"cautions": ["In cell 2, Bragg reflections are stronger than in most of our glasses, and such partial order can lower the resistivity.", "In cells 1, 2 and 3, the program found no broadening at which the conductivity is level at 300 K.", "The ten checked alloys that were calculated at over 200 µΩ cm came out at 0.5 to 1.4 of their measured values, and mostly too low."]}}, "thermal_conductivity": {"method": "The electrons' part is from the same Kubo–Greenwood sums, in r²SCAN without spin, by our plane-wave PAW DFT code. The vibrations' part is by the harmonic theory of Allen and Feldman, in r²SCAN without spin, by our plane-wave PAW DFT code. That relaxed the atoms of cells 1 and 2 again, and found the force constants by perturbation theory, at 500 eV and Γ with the levels smeared by 0.2 eV. They were interpolated to 4×4×4 wavevectors, and the theory's delta function was given a standard deviation of 0.74 meV. The structure is frozen at every temperature. Anharmonicity and the long free paths of sound waves are left out.", "known_error": "It failed our check on 17 totals from laboratories, with a root-mean-square error of the logarithm of 44%, against 42% for a guess from one resistivity for all. Without one paper's three Fe–Sn films, whose values are indirect, those are 27 and 39%. By a split made afterwards, the seven non-magnetic ones, all bulk glasses of Zr or Pd, give 9 and 15%, but are too few to judge by. The electrons' part has the resistivity's error. In five non-magnetic glasses the vibrations' part was 0.4 to 0.8 of what the measured total leaves after the Wiedemann–Franz law. Only room temperature was compared.", "total_at_300_k_w_per_m_k": 3.26, "electrons_part_at_300_k_w_per_m_k": 2.65, "their_lorenz_number_v2_per_k2": 2.43e-08, "vibrations_part_at_300_k_w_per_m_k": 0.61, "total_by_temperature_w_per_m_k": {"100 K": 1.32, "150 K": 1.85, "200 K": 2.34, "250 K": 2.8, "300 K": 3.26, "400 K": 4.17, "500 K": 5.09, "600 K": 6.04}}, "thermopower": {"method": "The same Kubo–Greenwood sums, in r²SCAN without spin, by our plane-wave PAW DFT code.", "known_error": "It isn't converged in the mesh or the broadening, and halving or doubling that flipped its sign in about a third of 270 alloys. In three papers' nine glasses, eight of them based on Ca or Ga, its sign was right, and its root-mean-square error was 4 µV/K, against 6 for guessing zero. It didn't follow their changes with composition.", "at_300_k_microvolt_per_k": 1.5, "its_standard_error_over_the_cells": 2.0, "at_other_broadenings_microvolt_per_k": {"0.05 eV": 4.6, "0.2 eV": 0.4}}, "density_of_states": {"method": "Our sums over the same levels, in r²SCAN without spin, by our plane-wave PAW DFT code, each broadened by exp(−x²/s²) with s = 0.15 eV, and counting both spins.", "known_error": "It wasn't checked against measurements. A measured Sommerfeld coefficient is larger than the bare one, by the electrons' coupling to vibrations and spins.", "at_the_fermi_level_per_ev_and_atom": 0.49, "bare_sommerfeld_coefficient_mj_per_k2_and_mole_of_atoms": 1.2, "by_depth_below_the_fermi_level_per_ev_and_atom": {"0.5 eV": 0.61, "1 eV": 0.69, "1.5 eV": 0.64, "2 eV": 0.32, "2.5 eV": 0.12, "3 eV": 0.1, "3.5 eV": 0.44, "4 eV": 0.78, "4.5 eV": 1.0, "5 eV": 0.92, "5.5 eV": 0.74, "6 eV": 0.56, "6.5 eV": 0.08, "7 eV": 0.0, "7.5 eV": 0.0, "8 eV": 0.0}}, "thermodynamics": {"method": "Our harmonic sums over the modes of cells 1 and 2, in r²SCAN without spin, by our plane-wave PAW DFT code, at constant volume and with no part for electrons or spins.", "known_error": "They weren't checked against measurements. They leave out anharmonicity, expansion, the glass transition and the configurational entropy.", "heat_capacity_j_per_g_k": {"100 K": 0.173, "150 K": 0.244, "200 K": 0.29, "250 K": 0.32, "300 K": 0.341, "400 K": 0.365, "500 K": 0.377, "600 K": 0.385}, "vibrational_entropy_at_300_k_j_per_k_and_mole_of_atoms": 24.9, "zero_point_energy_mev_per_atom": 51.0}, "notes_on_the_results": {"remarks": ["4 of the 6 melts showed Bragg peaks at first, and ended amorphous only when cooled again, faster.", "2 of the 6 melts ended with crystallites or stacked layers, and are left out."]}, "run_times": ["r²SCAN ground state and Kubo–Greenwood sums in our DFT code, 4 runs (100 atoms): 153 to 174 s each on 16 vCPUs (AMD EPYC).", "r²SCAN relaxation, perturbation theory and Allen–Feldman sums in our DFT code, 2 runs (100 atoms): 529 to 569 s each on 16 vCPUs (AMD EPYC)."]}